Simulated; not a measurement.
{"formula": "Na3AcSc2Te6", "space_group": "C2/m", "property": "orbital make-up of the electronic states", "method": {"name": "r²SCAN+rVV10, with Löwdin's projections of the states", "program": "our DFT code", "known_error": "In our tests on 61 crystals, our DFT code and VASP agreed within 0.05 eV on a centre and 1 point on a share nine times in ten, but another choice of orbitals often changes a share by 10 to 60% of itself, and typically moves a centre by 0.1 eV, or by 0.3 for an early metal's d and 0.7 for a metal's p."}, "notes": ["Our DFT code projects the states on free atoms' orbitals, made orthogonal by Löwdin's method, and our own script averages over energy, so counts and shares are approximate.", "A shell's centre is the mean energy of the middle 80% of its filled states, over all its element's atoms, and its marks are the means around their 10% and 90% points. Its count includes its share of the bonds, so a formally empty shell has one too.", "Energies are from the valence-band top, and states are counted down to −12 eV, or −17 for Sc 3d, Ac 6d, Te 5s and Te 5p. A shell may have gaps between its marks, so its centre is a mean and needn't be a level. Weight in a distant band can pull a mark far out, and the centre too.", "The shares of the highest filled and the lowest empty state are means over any states that are degenerate with them. Those within 0.3 eV can differ, since a flatter band nearby can outweigh that state.", "The rest of the states lies in shells that aren't named, such as most elements' outer s, or in no orbital, as between the atoms. Most metals' empty p shells aren't projected on, so their neighbours' counts and shares take in part of that weight.", "The d shells of Sc and Ac are wide enough to take in part of the neighbours' states, so their weight in the filled states can be too high.", "The f shell of Ac is empty in the free atom, so its count is mixed in from other states, and its weight in the filled states depends much on the projection.", "These states are calculated without spin–orbit coupling, which would split Te 5p.", "The remaining notes are on the crystal's structure and ground state.", "The gap in r²SCAN+rVV10 is typically 20 to 30% too narrow, by our tests.", "With spin–orbit coupling a gap in r²SCAN+rVV10 is usually too narrow, so it needn't be nearer the real one than the gap without."], "values": {"filled_shells": {"Sc 3d": {"electrons_per_atom": 1.6, "centre_eV": -1.86, "lower_mark_eV": null, "upper_mark_eV": -1.0}, "Ac 6d": {"electrons_per_atom": 2.0, "centre_eV": null, "lower_mark_eV": null, "upper_mark_eV": -1.1}, "Ac 5f": {"electrons_per_atom": 0.5, "centre_eV": -2.6, "lower_mark_eV": -10.1, "upper_mark_eV": -0.5}, "Te 5s": {"electrons_per_atom": 1.7, "centre_eV": -10.22, "lower_mark_eV": -10.7, "upper_mark_eV": -9.5}, "Te 5p": {"electrons_per_atom": 4.8, "centre_eV": -1.81, "lower_mark_eV": -3.1, "upper_mark_eV": -0.7}}, "shares_within_0.3_eV_of_the_valence_band_top_percent": {"Te 5p": 91, "Ac 5f": 3, "Sc 3d": 2, "Ac 6d": 1, "the rest": 2}, "shares_within_0.3_eV_of_the_conduction_band_bottom_percent": {"Sc 3d": 67, "Ac 6d": 18, "Te 5p": 6, "Te 5s": 1, "Ac 5f": 1, "the rest": 8}, "shares_of_the_highest_filled_state_percent": {"Te 5p": 93, "Ac 5f": 4, "Sc 3d": 1, "the rest": 1}, "shares_of_the_lowest_empty_state_percent": {"Sc 3d": 64, "Ac 6d": 21, "Te 5p": 4, "Te 5s": 1, "the rest": 10}}, "structure": {"cell": {"a": 7.621, "b": 13.226, "c": 7.855, "beta": 109.28}, "sites": [["Na", "2a", 0, 0, 0], ["Na", "4g", 0, 0.343, 0], ["Sc", "4h", 0, 0.1685, 0.5], ["Ac", "2d", 0, 0.5, 0.5], ["Te", "4i", 0.214, 0, 0.7307], ["Te", "8j", 0.2394, 0.1819, 0.268]], "relaxed_in": "r²SCAN+rVV10", "starting_structure": "a calculated one from the Alexandria database"}, "ground_state": {"method": "r²SCAN+rVV10", "program": "our DFT code", "energy_above_hull_meV_per_atom": 29, "magnetic_order": "none"}, "notes_on_the_results": {"notes": ["Part of Ac 6d lies far down, among the s bands, which pull its lower mark down to −10.3 eV, and can pull its centre too, which comes out at −3.14 eV, so neither is given as a value.", "Part of Sc 3d lies far down, among the s bands, which pull its lower mark down to −6.0 eV, so that isn't given as a value."]}, "run_times": {"this_property": ["Our DFT code, r²SCAN+rVV10 single point with density of states (12 atoms, 4×4×4 k-mesh, 648-point k-mesh for the density of states): 53 s on 16 vCPUs (Intel Xeon)."]}}